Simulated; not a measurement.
{"formula": "AgBiCr2O8", "space_group": "I-4", "property": "point defect", "of": {"defect": "O vacancy", "site": ["O", "8g", 0.1232, 0.2398, 0.4201]}, "method": {"name": "r²SCAN supercell at one k-point, searched from several starting structures in PBEsol, corrected for its size, and set against HSE06's band edges", "program": "VASP 6.6.1, with our DFT code for the band edges and the permittivity, and pydefect 0.10.1 for the correction", "known_error": "Seven anion vacancies' levels were 0.6 eV from measured ones on average; formation energies were 0.5 eV off for Schottky and Frenkel pairs, nearly all in halides, and a like calculation of neutral oxygen vacancies was 0.8 eV off."}, "notes": ["The remaining notes are on the crystal's structure and ground state.", "The gap in r²SCAN is typically 20 to 30% too narrow, by our tests.", "With spin–orbit coupling a gap in r²SCAN is usually too narrow, so it needn't be nearer the real one than the gap without."], "caution": "Some of these results are doubtful; see the notes after them.", "values": {"host_band_gap_eV": 2.54, "stable_charges": [2, 1, 0], "further_charges_may_be_stable": true, "transition_levels": [{"charges": "+2/+1", "above_valence_band_eV": 1.63, "below_conduction_band_eV": 0.91}, {"charges": "+1/0", "above_valence_band_eV": null, "below_conduction_band_eV": null}], "formation_energy_with_fermi_level_at_valence_band_top_eV": {"+2": -2.33, "+1": -0.7, "0": null}, "formation_energy_with_fermi_level_in_mid_gap_eV": 0.21, "growth_for_these_energies": {"chemical_potentials_from_elements_at_0_K_eV": {"O": -0.61}, "in_equilibrium_with": ["solid Ag₂CrO₄ from the Materials Project", "solid Bi₆Cr₂O₁₅ from the Materials Project", "solid CrO₂ from the Materials Project"]}, "unpaired_electrons": {"+2": 0, "+1": 1}, "capture_of_a_carrier": {"charge_before": 1, "captures": "hole", "zero_phonon_line_eV": 1.63, "relaxation_energy_eV": 0.85, "mean_phonon_energy_meV": 48, "huang_rhys_factor": 17.9, "classical_barrier_to_nonradiative_capture_eV": 0.18, "emission_peak_if_radiative_eV": 0.77, "emission_width_at_300_K_eV": 0.56}}, "structure": {"cell": {"a": 5.069, "c": 11.626}, "sites": [["Ag", "2a", 0, 0, 0], ["Bi", "2c", 0, 0.5, 0.25], ["Cr", "2b", 0, 0, 0.5], ["Cr", "2d", 0, 0.5, 0.75], ["O", "8g", 0.1232, 0.2398, 0.4201], ["O", "8g", 0.1295, 0.7435, 0.8259]], "relaxed_in": "r²SCAN", "starting_structure": "a measured one from the Crystallography Open Database"}, "ground_state": {"method": "r²SCAN", "program": "our DFT code", "energy_above_hull_meV_per_atom": 0, "magnetic_order": "none"}, "notes_on_the_results": {"notes": ["By its imaginary polar vibration the perfect crystal would distort at 0 K, and these numbers are for the undistorted form.", "Charges from +2 to 0 were calculated, in a supercell of 60 atoms whose images lie 9.9 Å apart. There, at one mean-value k-point, away from Γ, VASP relaxed seven defect structures with PBEsol, and then, with r²SCAN, the best at each charge that the defect held. A relaxation stops, often at its first step in the second functional, once it is predicted to gain under 4 meV more in the first or 8 meV in the second, and that gain is counted. One that runs out of steps may have up to 50 meV left. The size correction (after Kumagai and Oba) uses a static permittivity taken as 139 to over 200 by axis. In our DFT code's perturbation theory with r²SCAN a polar vibration is imaginary, at 24i cm⁻¹, so the crystal has no static permittivity of its own, and that vibration is taken as real and very soft. Of two sites it is on the one that is lowest at a charge of +2, by 0.01 eV in PBEsol. Its other charges were started only there, and on another site its levels may differ.", "Aligned by the mean electrostatic potential, HSE06's valence-band top lies 0.71 eV below r²SCAN's, and its conduction-band bottom 0.32 eV above r²SCAN's, whose gap is 1.52 eV with the supercell's settings. These values leave out spin–orbit coupling, which narrows the ground state's gap by 0.21 eV. Unless it is said below, a deep level stays put while those edges move, so its depth changes by that edge's shift.", "The level (+1/0) isn't given: a further electron may well be held like the one before it, but this method can't show how deeply. It isn't known whether the defect can turn negative.", "At a charge of +2, one O atom nearby moves 2.6 Å, into the empty site (so that the vacancy is then on that atom's site), and then has 1 Cr at 1.61 Å. At a charge of +1, with one unpaired electron and 75% of the atoms' spin on one Cr, one O atom nearby moves 2.7 Å, into the empty site (so that the vacancy is then on that atom's site), and then has 1 Cr at 1.63 Å.", "By these energies the crystal can't form from O₂ at 1000 K and 1 bar (−1.10 eV for O), so the growth that needs the least of that gas is taken, whether or not it is the best.", "At a charge of +1 the defect can capture a hole from the valence-band top, which frees 1.63 eV. The atoms then move, by 5.1 amu^½ Å in mass-weighted distance, and give 0.85 eV to phonons, so the emission peaks at 0.77 eV. Of that relaxation, 0.20 eV is the correction for the cell's size, mostly for the ions' polarisation beyond it. The motion and its forces are only those within the cell. By the forces that set off that motion, the phonons' mean energy is 48 meV, and so the Huang–Rhys factor is 18. That makes the band 0.47 eV wide at half its height in the cold, and 0.56 eV at 300 K. The two states' parabolas cross 0.18 eV up, which is the classical barrier to capture without light. Any error in HSE06's gap passes into these energies. Stiff modes rule the phonons' mean energy, so the Huang–Rhys factor is a lower bound. The hole is taken from its band's edge, though by this method it first traps itself in this crystal, by 0.42 eV, which would lower the zero-phonon line by as much. In our tests in GaN, this method's emission peaks were 0.15 to 0.9 eV too low.", "These further numbers aren't settled. By r²SCAN's own states, at +2, +1 and 0, (+1/0) lies 0.14 eV inside the conduction band.", "These numbers aren't settled, and are only for information. With the Fermi level at the valence-band top, the formation energy came out at 1.84 eV or less at a charge of 0. A bound isn't a run's energy, but that of the next charge with a weakly bound carrier added.", "With the Fermi level less than 1.16 eV above the valence-band top its energy is below zero, so it would form until it had pushed the Fermi level back.", "At a charge of +2 and +1 the vacancy has moved from the site that is named to a neighbouring one, which may be of another kind. Only the nearest neighbours are listed, so longer bonds may be left out. In such a compound of Bi and Cr, HSE06's gap may be too wide as well as too narrow, and the levels' depths err with it. The edges' error also passes into the formation energies of charged states, and of those with a shallow or localised carrier."]}, "run_times": {"this_property": ["Our DFT code, r²SCAN single point (12 atoms, 75 k-points): 8 s on 4 vCPUs (Intel Xeon).", "Our DFT code, HSE06 single point with band energies (12 atoms, 75 k-points, bands at 5 k-points): 2.1 min on 16 vCPUs (Intel Xeon).", "Our DFT code, r²SCAN single point with band energies (12 atoms, 128 k-points, bands at 4 k-points): 11 s on 4 vCPUs (Intel Xeon).", "Our DFT code, r²SCAN DFPT Γ-point phonons, permittivity and Born charges with their ground state (12 atoms, 128 k-points, further k-points of its own for the field's response): 30 s on 16 vCPUs (AMD EPYC).", "Our DFT code, r²SCAN DFPT Γ-point phonons with their ground state (12 atoms, 432 k-points): 62 s on 16 vCPUs (AMD EPYC).", "pydefect, finite-size charge corrections, 9 runs: 2 to 3 s each on 4 vCPUs, summing to 19 s.", "Its runs, timed or not, include those on the perfect crystal, and any on an element, but not those behind its hull of competing phases."]}}